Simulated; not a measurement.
{"formula": "Al2Se2S", "space_group": "Imm2", "property": "phonon spectrum", "method": {"name": "harmonic phonons by finite displacements in r²SCAN+rVV10", "program": "The DFT code for the forces and phonopy 4.13 for the interpolation, with our own scripts for the force constants and sums", "known_error": "In our tests of r²SCAN on insulators without moments, the highest optical frequency at Γ, without any longitudinal shift, was typically 1.3% from the measured one (91 crystals) and the entropy at 298 K 1.2% (62), with nine in ten within about 6 and 4%, but one soft polar mode was 30% too low."}, "notes": ["The force constants are from frozen waves at 12 distinct wavevectors, on a superlattice that is at least 13 Å across.", "The LO–TO splitting is from Born charges and ε∞ found by perturbation theory with r²SCAN.", "The optical frequencies at Γ are without the shift of the longitudinal modes.", "The sums over the modes are given whether or not the crystal survives to each temperature, and leave out anharmonicity and thermal expansion.", "An instability between the calculated wavevectors could be missed, as could a weak one to a uniform strain.", "The Debye temperature is that of a Debye spectrum with the same mean frequency, and can lie far from the usual one, which rests on the sound waves.", "The dispersion's lines are in the reciprocal axes of the conventional cell, and run from Γ up to the wave that doubles the primitive cell. A point with * is interpolated, which is least sure for the lowest branches, and can make a real mode imaginary. At ζ = 0 the longitudinal modes have their shift for that direction.", "Wavevectors q are in the reciprocal axes of the conventional cell. After ≡ comes the shortest equivalent one.", "The remaining notes are on the crystal's structure and ground state.", "The gap in r²SCAN+rVV10 is typically 20 to 30% too narrow, by our tests."], "structure": {"cell": {"a": 3.814, "b": 11.353, "c": 5.498}, "sites": [["Al", "4d", 0, 0.1558, 0], ["Se", "4d", 0, 0.3386, 0.2267], ["S", "2a", 0, 0, 0.2333]], "relaxed_in": "r²SCAN+rVV10", "starting_structure": "a calculated one, made by putting other elements into a structure from the Materials Project or the Crystallography Open Database and relaxing it with the learned potential PET-OMat"}, "values": {"has_imaginary_modes": false, "highest_frequency_cm-1": 545, "optical_frequencies_at_gamma_cm-1": [96, 107, 134, 141, 204, 260, 298, 311, 334, 359, 489, 492], "highest_longitudinal_frequency_at_gamma_cm-1": 545, "frequencies_at_zone_boundary_cm-1": {"q = (0, 0, 1) ≡ (0, 1, 0)": [39, 54, 81, 107, 109, 115, 126, 193, 248, 296, 314, 324, 396, 508, 539], "q = (0, 1/2, 1/2)": [59, 68, 78, 89, 96, 105, 134, 215, 246, 304, 307, 364, 372, 504, 513], "q = (1/2, 0, 1/2)": [68, 83, 108, 121, 139, 148, 172, 228, 228, 316, 324, 354, 370, 477, 486], "q = (1/2, 1/2, 0)": [89, 96, 113, 126, 127, 143, 154, 220, 230, 309, 314, 372, 383, 481, 486]}, "dispersion_cm-1": {"(ζ, 0, 0)": {"ζ = 0": [0, 0, 0, 105, 107, 134, 141, 204, 260, 298, 334, 359, 385, 489, 492], "ζ = 1/4*": [42, 73, 100, 119, 121, 143, 161, 199, 247, 305, 327, 355, 385, 481, 484], "ζ = 1/2": [81, 102, 113, 117, 128, 142, 163, 221, 229, 309, 314, 373, 384, 481, 485], "ζ = 3/4*": [78, 98, 106, 112, 114, 132, 146, 195, 236, 304, 314, 354, 381, 493, 511], "ζ = 1": [39, 54, 81, 107, 109, 115, 126, 193, 248, 296, 314, 324, 396, 508, 539]}, "(0, ζ, 0)": {"ζ = 0": [0, 0, 0, 96, 107, 134, 141, 204, 263, 298, 311, 334, 373, 489, 545], "ζ = 1/4*": [13, 21, 37, 94, 107, 129, 143, 201, 261, 298, 312, 332, 377, 491, 544], "ζ = 1/2": [25, 39, 70, 89, 107, 122, 142, 197, 256, 297, 313, 329, 385, 498, 542], "ζ = 3/4*": [35, 51, 84, 95, 107, 117, 134, 194, 251, 296, 314, 325, 392, 505, 540], "ζ = 1": [39, 54, 81, 107, 109, 115, 126, 193, 248, 296, 314, 324, 396, 508, 539]}, "(0, 0, ζ)": {"ζ = 0": [0, 0, 0, 96, 107, 134, 143, 205, 260, 298, 311, 359, 376, 492, 504], "ζ = 1/4*": [41, 43, 57, 91, 100, 121, 136, 211, 254, 300, 310, 361, 378, 494, 507], "ζ = 1/2": [68, 68, 78, 79, 96, 99, 138, 226, 238, 304, 307, 356, 382, 505, 511], "ζ = 3/4*": [51, 65, 76, 93, 100, 108, 136, 214, 242, 297, 313, 337, 390, 509, 526], "ζ = 1": [39, 54, 81, 107, 109, 115, 126, 193, 248, 296, 314, 324, 396, 508, 539]}}, "density_of_states": {"bin_width_cm-1": 40, "percent_of_modes": [1, 9, 21, 15, 2, 10, 3, 11, 7, 9, 0, 1, 12, 1]}, "mean_frequency_cm-1": 236, "mean_frequency_by_element_cm-1": {"Al": 318, "Se": 153, "S": 240}, "debye_temperature_of_the_mean_frequency_K": 454, "widest_gap_cm-1": 81, "branch_groups": [{"branches": 7, "range_cm-1": [0, 172], "kinetic_energy_percent": {"Se": 61, "S": 22, "Al": 17}}, {"branches": 2, "range_cm-1": [192, 263], "kinetic_energy_percent": {"Se": 47, "S": 35, "Al": 18}}, {"branches": 4, "range_cm-1": [296, 396], "kinetic_energy_percent": {"Al": 80, "Se": 19}}, {"branches": 2, "range_cm-1": [477, 545], "kinetic_energy_percent": {"Al": 62, "S": 38}}], "zero_point_energy_meV_per_atom": 44.0, "vibrational_free_energy_meV_per_atom": {"50 K": 44, "100 K": 40, "200 K": 25, "298 K": 0, "600 K": -117, "1000 K": -330}, "vibrational_entropy_J_per_K_mol_atoms": {"50 K": 3.0, "100 K": 9.3, "200 K": 20.3, "298 K": 28.5, "600 K": 44.7, "1000 K": 57.1}, "isochoric_heat_capacity_J_per_K_mol_atoms": {"50 K": 6.0, "100 K": 12.4, "200 K": 19.1, "298 K": 21.8, "600 K": 24.1, "1000 K": 24.6}, "isochoric_specific_heat_at_298_K_J_per_g_K": 0.447, "mean_on_site_force_constant_N_per_m": {"Al": 188, "Se": 144, "S": 156}, "rms_displacement_along_one_axis_at_298_K_Å": {"Al": 0.101, "Se": 0.099, "S": 0.115}, "rms_displacement_along_one_axis_at_0_K_Å": {"Al": 0.053, "Se": 0.043, "S": 0.057}, "rms_displacement_by_axis_at_298_K_Å": {"Al": {"a": 0.1, "b": 0.1, "c": 0.104}, "Se": {"a": 0.094, "b": 0.101, "c": 0.101}, "S": {"a": 0.14, "b": 0.101, "c": 0.099}}}, "ground_state": {"method": "r²SCAN+rVV10", "program": "dft", "energy_above_hull_meV_per_atom": 19, "magnetic_order": "none"}, "notes_on_the_results": {"notes": ["The zone's boundary is listed only where a wave doubles the cell. The softest mode there has 76% of its kinetic energy on Se and 24% on Al, and moves the atoms mostly along a."]}, "run_times": {"this_property": ["r²SCAN+rVV10 single point, 42 runs: from 9 s (5 atoms, 128 k-points) to 20 s (10 atoms, 64 k-points) on 4 vCPUs (AMD EPYC), summing to 11 min.", "r²SCAN+rVV10 single point, 49 runs (20 atoms, 32 k-points): 8 to 13 s each on 16 vCPUs (AMD EPYC), summing to 9.0 min.", "r²SCAN DFPT permittivity and Born charges with their ground state (5 atoms, 128 k-points, further k-points of its own for the field's response): 52 s on 4 vCPUs (Intel Xeon).", "phonopy, phonon spectrum and thermal properties from given force constants (5 atoms): 3 s on 4 vCPUs (AMD EPYC).", "phonopy, phonon density of states from given force constants (5 atoms): 3 s on 4 vCPUs (AMD EPYC).", "phonopy, phonon dispersion from given force constants (5 atoms): 2 s on 4 vCPUs (AMD EPYC).", "Together these used 3.2 vCPU-hours."]}}